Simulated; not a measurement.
{"formula": "Ni8P", "space_group": "I4/mmm", "property": "relaxed structure and formation energy", "method": {"name": "r²SCAN", "program": "our DFT code", "known_error": "On magnetic metals in our tests, it missed measured formation enthalpies by 0.08 eV per atom and volumes by 2% on average. Its competing phases and elements may have used any of our builds. Put on one zero, their energies agreed within 0.13 meV per atom in nine of ten, but about one magnetic run in fifty ended in another state."}, "notes": ["A learned potential took the relaxation's first steps, and DFT finished it. No distortion of lower symmetry was looked for, except any that an order of spins or orbitals brings, so the crystal may be unstable against one.", "The hull is built from a list of measured and predicted phases of these elements, in the same method. Most of those were relaxed by a learned potential and then loosely by DFT, which in a few left the potential's cell as it was.", "In our tests the cohesive energies of 22 transition metals missed by 0.4 eV per atom on average, and a compound carries its elements' errors in proportion.", "The states at the Fermi level are averaged over about 0.1 eV.", "A label such as Ni1 counts that element's sites, in the structure's order.", "The formation energy is relative to ferromagnetic fcc Ni and black P (measured enthalpies usually start from red P or else from white P, which lies higher).", "Our list of phases has no other structure of this formula, so none was compared.", "r²SCAN can give a metal moments that are too large, or that the real one lacks, and can choose the wrong order."], "values": {"formation_energy_eV_per_atom": -0.102, "energy_above_hull_meV_per_atom": 92, "cohesive_energy_eV_per_atom": 4.61, "band_gap_eV": 0.0, "states_at_fermi_level_per_eV_per_atom": 0.82, "unenhanced_sommerfeld_coefficient_mJ_per_K2_per_mol_of_atoms": 1.93, "density_g_per_cm3": 8.87, "volume_Å3_per_atom": 10.41, "magnetic_order": "ferromagnetic", "kind_of_order_is_decided_in_this_method": true, "net_moment_μB_per_formula_unit": 4.05, "dimensions_of_bonding": 3, "is_polar": false, "nearest_neighbours_Å": {"Ni–Ni": 2.4, "Ni–P": 2.42}, "neighbours": {"Ni1": "10 Ni at 2.40 to 2.50 Å and 2 P at 2.44 Å", "Ni2": "1 P at 2.42 Å and 11 Ni (4 at 2.45, 2 at 2.46 and 5 at 2.47 Å)", "P": "12 Ni (4 at 2.42 and 8 at 2.44 Å) [PNi₁₂ cuboctahedron]"}, "lowest_mixture_of_other_formulas": [{"formula": "Ni", "share_of_atoms": 0.556}, {"formula": "Ni3P", "space_group": "I-4", "share_of_atoms": 0.444, "formation_energy_eV_per_atom": -0.438, "structure_is_from": "the Materials Project"}], "energy_above_that_mixture_meV_per_atom": 92}, "structure": {"cell": {"a": 7.321, "c": 3.498}, "sites": [["Ni", "8h", 0.3363, 0.3363, 0], ["Ni", "8i", 0.331, 0, 0], ["P", "2a", 0, 0, 0]], "relaxed_in": "r²SCAN", "before_relaxation": {"source": "a calculated one from the Alexandria database", "space_group": "I4/mmm", "cell": {"a": 7.41, "c": 3.523}, "sites": [["Ni", "8h", 0.3362, 0.3362, 0], ["Ni", "8i", 0.3307, 0, 0], ["P", "2a", 0, 0, 0]]}}, "repeats": [{"of": "relaxation and ground state", "report": ["VASP relaxed Ni₈P again in r²SCAN, from our DFT code's structure but with its own starting spins, with VASP's own PAW files and energies of the elements. Our DFT code's values are in brackets.", "It has space group I4/mmm, with a = 7.320 Å (7.321 Å), c = 3.497 Å (3.498 Å), and no atom shifted by more than 0.003 Å within the cell.", "Formation energy: −0.100 eV per atom (−0.102).", "Volume: 10.41 Å³ per atom (10.41).", "Gap: 0.00 eV (0.00).", "Net moment: 4.12 μB per formula unit (4.05).", "Largest site moment: 0.62 μB (0.61).", "Magnetism: ferromagnetic, with a net moment of 4.12 μB per formula unit (μ₀M = 0.513 T). The moments within atomic spheres, whose radii are about 0.4 of each atom's shortest bond and so grow with it, are Ni1 0.51, Ni2 0.62 μB.", "This is the lowest state found from 11 collinear starts. On the structure relaxed from parallel spins, rougher runs with fewer k-points give the states these energies in meV per Ni, by the share of pairs that are opposed: parallel, 0; none of Ni1–Ni1 at 2.40 Å, half of other Ni1–Ni2 at 2.46 Å, half of Ni1–Ni1 at 2.50 Å and none of Ni2–Ni2 at 3.43 Å (0.2 to 0.5 μB on Ni), +28; none of Ni1–Ni1 at 2.40 Å, all of other Ni1–Ni2 at 2.46 Å, all of Ni1–Ni1 at 2.50 Å and none of Ni2–Ni2 at 3.43 Å (0.4 μB on Ni), +30; all of Ni1–Ni1 at 2.40 Å and none at 2.50 Å (0.2 μB on only half of the Ni), +41. With each relaxed and with the full k-points, the best other state lies 24 meV per Ni higher. The list leaves out further states, from +37 up."], "run_times": {"this_calculation": ["The learned potential PET-OMat, finite-difference Hessian to precondition DFT's relaxation, 3 runs: from 8 s to 13 s (both of those: 9 atoms) on 4 vCPUs, summing to 32 s."]}}], "run_times": {"relaxation_and_ground_state": ["The learned potential PET-OMat, first guess at the structure, which DFT may not use (9 atoms): 8 s on 4 vCPUs (AMD EPYC).", "Our DFT code, r²SCAN single point, 9 runs: from 8 s (9 atoms, 320 k-points, spin-polarised, light settings) to 38 s (9 atoms, 1,029 k-points, spin-polarised) on 4 vCPUs, summing to 3.1 min.", "Our DFT code, r²SCAN single point, 3 runs (spin-polarised): from 7 s (18 atoms, 160 k-points, light settings) to 23 s (36 atoms, 96 k-points, light settings) on 16 vCPUs (AMD EPYC), summing to 44 s.", "Our DFT code, r²SCAN relaxation, 2 runs (spin-polarised): 11 s (9 atoms, 375 k-points, 5 steps) and 11 s (18 atoms, 192 k-points, 6 steps) on 16 vCPUs (AMD EPYC).", "Our DFT code, r²SCAN single point, 3 runs (9 atoms, 320 k-points, spin-polarised, light settings): 34 s to 2.6 min each on 4 vCPUs, summing to 5.5 min.", "Our DFT code, r²SCAN single point with band energies (9 atoms, 1,029 k-points, bands at 229 k-points, spin-polarised): 12 s on 16 vCPUs (AMD EPYC).", "Together these used 56 vCPU-minutes."]}}